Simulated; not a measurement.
{"formula": "ErWC2", "space_group": "Pnma", "property": "Bader charges", "method": {"name": "r²SCAN, with Bader's analysis of the density", "program": "our DFT code", "known_error": "In our tests on ten compounds of lanthanides with 4f in the core, our DFT code's charge on the lanthanide was 0.03 to 0.08 e higher than VASP's, and no other element's differed by more."}, "notes": ["Sites are numbered by element in the order of the structure's list, and are given only where an element's atoms differ by 0.05 e or more.", "A Bader charge is not an oxidation state: in a salt it's usually smaller, and in an alloy it also counts how the atoms share the space.", "Our own script averages the atoms' charges, and gives any maximum of the density on a bond between two like atoms of a non-metal or metalloid to those atoms.", "Electrons between the atoms, as in an electride, count as an atom's unless the density has a maximum there.", "The values leave out spin–orbit coupling.", "The remaining notes are on the crystal's structure and ground state.", "Er is calculated as trivalent, with its 4f electrons held in the core, so their moment and levels are left out. Its PAW file is pslibrary's, regenerated with an added f projector that was set by agreement with VASP.", "The ground state's values with spin–orbit coupling are our DFT code's without it, plus the changes that VASP finds in r²SCAN, since our DFT code can't add it with our PAW files that hold 4f electrons in the core."], "structure": {"cell": {"a": 5.68, "b": 3.338, "c": 10.725}, "sites": [["Er", "4c", 0.0866, 0.25, 0.1372], ["W", "4c", 0.4011, 0.25, 0.8891], ["C", "4c", 0.1586, 0.25, 0.7529], ["C", "4c", 0.2259, 0.25, 0.4848]], "relaxed_in": "r²SCAN", "starting_structure": "a calculated one from the Materials Project"}, "values": {"mean_charges_e": {"Er": 1.76, "W": 1.61, "C": -1.68}, "charges_of_unlike_sites_e": {"C1": -1.64, "C2": -1.72}, "mean_basin_volumes_Å3": {"Er": 12.9, "W": 12.8, "C": 12.6}}, "ground_state": {"method": "r²SCAN", "program": "our DFT code", "energy_above_hull_meV_per_atom": 0, "magnetic_order_without_4f_moments": "none"}, "run_times": {"this_property": ["Our DFT code, r²SCAN single point with Bader charges (16 atoms, 462 k-points): 19 s on 16 vCPUs (AMD EPYC)."]}}